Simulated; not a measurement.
{"formula": "VO2", "space_group": "Pnma", "property": "orbital make-up of the electronic states", "method": {"name": "r²SCAN+U (U = 1 eV on V), with Löwdin's projections of the states", "program": "our DFT code", "known_error": "In our tests on eleven compounds of Cr to Ni, VASP's U, which acts on other orbitals than our DFT code's, gave the d states 1 to 9 points more of the valence edge, in one made the lowest empty state another band's, and moved the d states' centre up by up to 0.4 eV and the anion's p down by up to 0.6 in the five where those were compared, while another choice of orbitals often changes a share by 10 to 60% of itself."}, "notes": ["Our DFT code projects the states on free atoms' orbitals, made orthogonal by Löwdin's method, and our own script averages over energy, so counts and shares are approximate.", "A shell's centre is the mean energy of the middle 80% of its filled states, over all its element's atoms, and its marks are the means around their 10% and 90% points. Its count includes its share of the bonds, so a formally empty shell has one too.", "What a shell has below the lowest energy that is counted, as in the 2s bands of N, O and F, is left out, so its count can be short.", "Energies are from the valence-band top, and states are counted down to −12 eV. A shell may have gaps between its marks, so its centre is a mean and needn't be a level. Weight in a distant band can pull a mark far out, and the centre too.", "The U lowers the filled states of the shell that it acts on and raises the empty ones, so these figures depend on its size.", "The shares of the highest filled and the lowest empty state are means over any states that are degenerate with them. Those within 0.3 eV can differ, since a flatter band nearby can outweigh that state.", "The rest of the states lies in shells that aren't named, such as most elements' outer s, or in no orbital, as between the atoms. Most metals' empty p shells aren't projected on, so their neighbours' counts and shares take in part of that weight.", "The remaining notes are on the crystal's structure and ground state.", "A crystal with this formula and space group has been made, but this one began from another, predicted structure, and needn't have the same arrangement of atoms.", "r²SCAN+U can choose the wrong magnetic order, or give one to a crystal that really has none.", "A U can give moments to a compound with one d electron that really has none, as it does the metal SrVO₃, and VO₂, whose ions really pair."], "caution": "The crystal's structure or ground state is in some doubt; see the notes after the results.", "structure": {"cell": {"a": 5.634, "b": 3.65, "c": 8.867}, "sites": [["V", "4c", -0.0284, 0.25, 0.1321], ["O", "4c", 0.203, 0.25, 0.2884], ["O", "4c", 0.4481, 0.25, 0.5818]], "relaxed_in": "r²SCAN+U (U = 1 eV on V)", "starting_structure": "a calculated one from the Alexandria database"}, "values": {"filled_shells": {"V 3d": {"electrons_per_atom": 3.0, "centre_eV": -3.96, "lower_mark_eV": -6.2, "upper_mark_eV": -0.4}, "O 2p": {"electrons_per_atom": 4.8, "centre_eV": -4.44, "lower_mark_eV": -6.1, "upper_mark_eV": -2.7}}, "shares_within_0.3_eV_of_the_valence_band_top_percent": {"V 3d": 75, "O 2p": 23, "the rest": 2}, "shares_within_0.3_eV_of_the_conduction_band_bottom_percent": {"V 3d": 82, "O 2p": 15, "the rest": 4}, "shares_of_the_highest_filled_state_percent": {"V 3d": 70, "O 2p": 27, "the rest": 2}, "shares_of_the_lowest_empty_state_percent": {"V 3d": 86, "O 2p": 11, "the rest": 3}, "other_spins_edge_below_the_valence_band_top_eV": 2.4, "other_spins_edge_above_the_conduction_band_bottom_eV": 0.9, "top_and_bottom_have_opposite_spins": false}, "ground_state": {"method": "r²SCAN+U", "program": "our DFT code", "energy_above_hull_meV_per_atom": 29, "magnetic_order": "ferromagnetic"}, "notes_on_the_results": {"notes": ["The remaining notes are on the crystal's structure and ground state.", "The crystal's relaxation moved far from the starting structure.", "The crystal lies 29 meV per atom above another structure of this formula, one from our own calculations in space group P2_1/c.", "Another structure of this formula, a measured one (COD 3000344) in space group P2_1/c, lies 20 meV per atom below the crystal.", "The gap depends on the magnetic order: on the k-points of the final runs in r²SCAN+U, an order with opposed spins at +13.6 meV per V has a gap about 0.5 eV wider than the given order's.", "The electrons with a U may settle in several states, and this is the lowest that a search found in this cell."]}, "run_times": {"this_property": ["Our DFT code, r²SCAN+U single point with density of states (12 atoms, 160 k-points, 1,050-point k-mesh for the density of states, spin-polarised): 27 s on 16 vCPUs (AMD EPYC)."]}}